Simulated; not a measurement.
{"step": "SiCl3N(C(CH3)(NCH(CH3)2))(CH(CH3)2)* → iPr-amd* + SiCl3*", "abbreviations": {"iPr-amd": "N,N'-diisopropylacetamidinate, C8H17N2"}, "face": "NiSi(111)", "about": "Part of a network of reactions for the thermal atomic layer deposition of NiSi on itself. The slab was cut from the crystal at rev-vdW-DF2's lattice (a = 5.156, b = 3.364, c = 5.600 Å), and is 8.2 Å thick, with its lowest 57% of atoms held and Ni and Si outermost. In rev-vdW-DF2 it had the lowest surface energy, by only 1 to 3%, of 39 endings of 9 low-index faces that aren't polar, each in its smallest cell, at chemical potentials midway between those of the film's equilibria with its two neighbouring solids. In rev-vdW-DF2's tests of this slab with Cl, CO and an adatom, a finer k-mesh than the energies' moved an energy of adsorption by up to 0.01 eV (0.8%), a wider cell (where the site was the same) by 0.009 eV (0.7%), and more held layers by 0.03 eV (2.3%), where the percentages are of those energies' mean size.", "method": "Plane-wave PAW DFT in our DFT code. rev-vdW-DF2 made the structures and vibrations, from starts that learned potentials proposed, and r²SCAN+rVV10, optB88-vdW and RPBE are single points on those structures. optB88-vdW is close kin to rev-vdW-DF2, so their agreement shows little, and RPBE has no dispersion, so it binds large fragments too weakly. A star marks what is adsorbed. Each fragment is alone in its cell on a clean face, where a film that grows is crowded and rough. Energies are electronic, with no zero-point energy unless they say so. The slab is Ni56Si64, with its lowest 68 atoms held, in a cell of 1.54 nm² by 27.5 Å, with a dipole correction. Its k-mesh is 2×2 shifted for structures and 3×3 shifted for energies, which are extrapolated from a Gaussian smearing of 0.2 eV. Each energy had a search for lower electronic states. rev-vdW-DF2's also tested for a magnet, and the other methods have spin only where it found one. Wavenumbers are with the slab held still, so by the reduced mass the stretch of a bond to one of its atoms is too low, by up to about half where that atom is much the lighter. Reactants and products are each at their lowest found, and apart, from runs that aren't among those timed here. For a metal complex that any cycle doses, a whole silane, H2, O2, O3 and N2O, that is only among the forms in which it lands from the gas. Free molecules and solids were relaxed in rev-vdW-DF2 too, in cells and meshes of their own, and each method has one cutoff for them and the slab. Atoms count as bonded within 1.22 times the sum of their covalent radii plus 0.1 Å, and hollows of different stacking aren't told apart.", "search": "The learned potential PET-MAD began 36 scans and 80 guesses with the bonds half made, and refined the lowest. Another learned potential climbed from 32 copies of the lowest tops. DFT tried 3 of the lowest paths, and a lower one may exist. Moves between sites and conformers are taken to be faster than the step. One calculator jumped between all these structures, which is the likely cause of any warning on its trajectory's energy.", "known_errors": ["Against 15 barriers of small molecules on Ru, Rh, Ir and NiAl, derived from measurements (three are those of functionals that match molecular beams, one of them RPBE), the mean absolute error was 0.41 eV (46% of the mean size) in rev-vdW-DF2, 0.50 (55%) in r²SCAN+rVV10, 0.35 (39%) in optB88-vdW and 0.16 (18%) in RPBE. On average rev-vdW-DF2 put the 7 from the gas 0.56 eV (77%) too low, the 5 splittings on the surface 0.29 eV (31%) too low and the 3 recombinations 0.28 eV (22%) too high. In rev-vdW-DF2, 29 differences between them of over 0.2 eV (0.87 on average) were 58% off, and 86% had the right sign. So rev-vdW-DF2 missed our pass mark (0.2 eV and 25%, with differences under 50% off and 85% right in sign). RPBE met it. Trends between faces are barely tested. No measured case had a halogen, a precursor or a large ligand, or was on Mo or a silicide.", "A random 162 steps were searched again on PET-MAD alone, about three times as hard and from another seed. In rev-vdW-DF2 its top was over 0.1 eV lower (about 14% of a typical barrier) in 24, and that much higher in 11. Only 10 of the lower ones were converged saddles that lead to the products, and those were at most 0.5 eV lower.", "As a test of the program alone, VASP made r²SCAN+rVV10 single points on the same structures for 1099 steps of smaller fragments without spin. Its barriers differed from our DFT code's by a mean 0.004 eV (0.6% of their mean size), and by at most 0.03."], "outcome": "On the lowest proposed path DFT couldn't converge this step's saddle, so the barrier is only an estimate, which may be too high or too low. The top is no stationary point: DFT relaxed it with its reacting coordinates held where PET-MAD's path was highest, and with springs on any other bond within the adsorbate that was about to part. ", "reaction_energy_eV": {"rev-vdW-DF2": -1.64, "r²SCAN+rVV10": -1.79, "optB88-vdW": -1.6, "RPBE": -1.68, "range": "0.19 eV, 11% of their mean size (0.19 eV without RPBE)", "signs": "agree"}, "in_rev-vdW-DF2": {"apart": {"SiCl3N(C(CH3)(NCH(CH3)2))(CH(CH3)2)*": "C to 1 Si; N to 1 Si", "iPr-amd*": "C to 1 Si; N to 1 Si (×2)", "SiCl3*": "Si to 1 Si"}, "at_the_top": {"bonds_to_the_slab_Å": {"C5–Ni(s)": [2.07], "N6–Si(s)": [1.76], "N17–Si(s)": [2.01]}, "own_bonds_Å": {"C1–C5": 1.52, "C5–N6": 1.43, "N6–C7": 1.49, "C7–C9": 1.53, "C7–C13": 1.53, "C5–N17": 1.7, "N17–C18": 1.52, "C18–C20": 1.54, "C18–C24": 1.53, "N17–Si28": 2.18, "Si28–Cl29": 2.05, "Si28–Cl30": 2.05, "Si28–Cl31": 2.04}, "bader_charge_e": -1.17, "bader_charges_e": {"C1": 0.02, "C5": 0.32, "N6": -1.4, "C7": 0.34, "C9": 0.01, "C13": 0.02, "N17": -1.25, "C18": 0.26, "C20": 0.02, "C24": 0.01, "Si28": 2.6, "Cl29": -0.71, "Cl30": -0.72, "Cl31": -0.72}, "work_function_eV": {"clean": 4.92, "with_it": 3.96}, "d_band_centre_of_the_bonded_atoms_when_clean_eV": -2.01, "largest_move_of_a_slab_atom_Å": 0.26, "wavenumbers_cm-1": "124i 34 50 60 63 69 91 105 118 122 141 150 168 171 176 189 198 205 214 230 234 240 255 275 284 293 332 358 390 419 434 466 475 536 547 551 585 594 652 779 836 865 878 894 916 925 936 971 1000 1052 1081 1097 1107 1128 1134 1140 1170 1255 1290 1315 1322 1344 1348 1352 1365 1375 1412 1416 1422 1424 1429 1434 1442 1444 1451 1463 2881 2912 2928 2935 2942 2971 2988 2991 2993 3008 3014 3019 3023 3029 3031 3059 3074"}}, "notes": ["SiCl3N(C(CH3)(NCH(CH3)2))(CH(CH3)2)* is taken as it lands from the gas, with no full bond from its Si to the slab. A form with one may be much lower, and may be the one in which it lands on another face.", "Whatever has over nine atoms other than H is in a wider cell than the rest. Each energy is taken against its own cell's clean slab.", "In RPBE the reactant lies above the free molecule at this structure, so that method's rates here mean little."], "run_times": ["a search for a fragment's poses with the learned potential PET-MAD (151 atoms): 1,770 s on 16 vCPUs (Intel Xeon).", "a search for a step's saddles with the learned potential PET-MAD (151 atoms): 7,454 s on 16 vCPUs (AMD EPYC).", "rev-vdW-DF2 search for a saddle and its ends in our DFT code, with the learned potential PET-MAD choosing the steps, 2 runs (151 atoms): 1,200 to 14,254 s each on 16 vCPUs (AMD EPYC).", "rev-vdW-DF2 relaxation of a slab in our DFT code (120 atoms): 55 s on 16 vCPUs (AMD EPYC).", "rev-vdW-DF2 single point on a slab in our DFT code, with a search for lower electronic states, 3 runs (120 to 151 atoms): 36 to 1,525 s each on 16 vCPUs (AMD EPYC, Intel Xeon).", "r²SCAN+rVV10 single point on a slab in our DFT code, with a search for lower electronic states, 2 runs (120 to 151 atoms): 214 to 324 s each on 16 vCPUs (AMD EPYC).", "optB88-vdW single point on a slab in our DFT code, with a search for lower electronic states, 2 runs (120 to 151 atoms): 69 to 107 s each on 16 vCPUs (AMD EPYC).", "RPBE single point on a slab in our DFT code, with a search for lower electronic states, 2 runs (120 to 151 atoms): 54 to 111 s each on 16 vCPUs (AMD EPYC).", "searches for saddles and their ends with a learned potential, and not DFT (151 atoms): 46 s on one shared H100.", "rev-vdW-DF2 force constants of an adsorbate by finite differences in our DFT code, 6 runs (151 atoms): 995 to 2,156 s each on 16 vCPUs (AMD EPYC, Intel Xeon)."]}